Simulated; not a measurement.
{"formula": "ErAs", "space_group": "Fm-3m", "property": "plasma frequency and Fermi velocity", "method": {"name": "r²SCAN", "program": "Our DFT code and BoltzTraP2 26.3.1", "known_error": "In our tests on 28 metals, its plasma frequencies missed the measured ones by 13% in the median and were mostly too high, most of all in the magnets Fe and FeSn, at 1.7 and 2.6 times the measured."}, "notes": ["BoltzTraP2 interpolated the bands from 145 irreducible k-points. The sums over the Fermi surface are at 300 K, without spin–orbit coupling. The plasma frequency is Drude's, unscreened. All electrons are taken to have one mean free path λ, which isn't calculated. Correlations that make electrons heavier are left out.", "The remaining notes are on the crystal's structure and ground state.", "Er is calculated as trivalent, with its 4f electrons held in the core, so their moment and levels are left out. Its PAW file is pslibrary's, regenerated with an added f projector that was set by agreement with VASP."], "structure": {"cell": {"a": 5.746}, "sites": [["Er", "4a", 0, 0, 0], ["As", "4b", 0.5, 0.5, 0.5]], "relaxed_in": "r²SCAN", "starting_structure": "a measured one from the Crystallography Open Database"}, "values": {"plasma_frequency_eV": 2.03, "rms_fermi_velocity_1e5_m_per_s": 6.8, "resistivity_times_mean_free_path_1e-16_ohm_m2": 82.6}, "ground_state": {"method": "r²SCAN", "program": "our DFT code", "energy_above_hull_meV_per_atom": 0, "magnetic_order_without_4f_moments": "none"}, "notes_on_the_results": {"notes": ["On their own k-mesh, these sums have 0.081 states per eV and atom at the Fermi level."]}, "run_times": {"this_property": ["Our DFT code, r²SCAN single point with band energies, 3 runs (2 atoms, 1,024 k-points): from 5 s (bands at 72 k-points) to 7 s (bands at 320 k-points) on 4 vCPUs (AMD EPYC), summing to 18 s.", "BoltzTraP2, band interpolation and Boltzmann transport, 2 runs (2 atoms, 4 bands): 5 s (72 irreducible k-points) and 8 s (145 irreducible k-points) on 4 vCPUs (AMD EPYC).", "Together these used 2.1 vCPU-minutes."]}}